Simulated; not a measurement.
{"series": "Exchange of NMe2 in In(NMe2)3 with a co-reactant, in the gas", "what_changes": "the co-reactant", "about": "These values are gathered from the members' own records, and the series may have further members that aren't given here. A pair of members is compared in the methods that have both. The methods disagree on it if two put it in opposite orders, each by more than any stated margin, and it's otherwise too close to tell if one is within that margin. Signs are counted likewise. A percentage is null where the mean size is within the margin. Agreement between methods doesn't show that they're right.", "quantities": [{"quantity": "the reaction's enthalpy at 298 K, in kJ/mol", "methods_and_checks": ["Single points, in Gaussian bases, on PBE0-D3(BJ) structures, with shared vibrational and spin–orbit terms. CCSD(T) is in a triple-zeta basis, with MP2's correction to quadruple zeta. A member may never have been made. The check that follows covers only the members that are marked as within it. On 30 measured exchange enthalpies (nearly all the mean, per ligand, of replacing all of a centre's halides, methyls or hydrides with HF or water), ωB97M-V is off by a mean of 5 kJ/mol (11%), and passes the marks that were set beforehand."], "members": [{"member": "HF, which leaves F on the centre and gives H–NMe2", "ωB97M-V": -69.6, "PBE0-D3(BJ)": -67.0, "r²SCAN-D4": -75.9, "ωB97M(2)": -68.2, "CCSD(T)": -60.2}, {"member": "NH3, which leaves NH2 on the centre and gives H–NMe2", "ωB97M-V": -6.3, "PBE0-D3(BJ)": -5.6, "r²SCAN-D4": -4.3, "ωB97M(2)": -5.0, "CCSD(T)": -3.6}, {"member": "H2O, which leaves OH on the centre and gives H–NMe2", "ωB97M-V": -27.4, "PBE0-D3(BJ)": -25.6, "r²SCAN-D4": -30.3, "ωB97M(2)": -27.9, "CCSD(T)": -23.6}, {"member": "H2S, which leaves SH on the centre and gives H–NMe2", "ωB97M-V": -88.8, "PBE0-D3(BJ)": -94.1, "r²SCAN-D4": -90.2, "ωB97M(2)": -88.0, "CCSD(T)": -85.0}], "agreement": {"margin": 4.0, "all methods": {"on_each_member's_sign": {"agree": 3, "disagree": 0, "too_close_to_tell": 1}, "on_each_pair's_order": {"agree": 6, "disagree": 0}}, "PBE0-D3(BJ) against ωB97M-V": {"on_each_member's_sign": {"agree": 4, "disagree": 0}, "on_each_pair's_order": {"agree": 6, "disagree": 0}, "mean_difference": -0.05, "mean_absolute_difference_as_percent_of_the_mean_size": 5.4, "mean_absolute_difference_in_changes_between_members_as_percent_of_their_mean_size": 8.6}, "r²SCAN-D4 against ωB97M-V": {"on_each_member's_sign": {"agree": 4, "disagree": 0}, "on_each_pair's_order": {"agree": 6, "disagree": 0}, "mean_difference": -2.15, "mean_absolute_difference_as_percent_of_the_mean_size": 6.6, "mean_absolute_difference_in_changes_between_members_as_percent_of_their_mean_size": 9.1}, "ωB97M(2) against ωB97M-V": {"on_each_member's_sign": {"agree": 4, "disagree": 0}, "on_each_pair's_order": {"agree": 6, "disagree": 0}, "mean_difference": 0.75, "mean_absolute_difference_as_percent_of_the_mean_size": 2.1, "mean_absolute_difference_in_changes_between_members_as_percent_of_their_mean_size": 2.1}, "CCSD(T) against ωB97M-V": {"on_each_member's_sign": {"agree": 3, "disagree": 0, "too_close_to_tell": 1}, "on_each_pair's_order": {"agree": 6, "disagree": 0}, "mean_difference": 4.92, "mean_absolute_difference_as_percent_of_the_mean_size": 10.3, "mean_absolute_difference_in_changes_between_members_as_percent_of_their_mean_size": 6.9}}}, {"quantity": "the saddle point's enthalpy over the separate reactants at 298 K, in kJ/mol", "methods_and_checks": ["Single points, in Gaussian bases, on PBE0-D3(BJ) structures, with shared vibrational and spin–orbit terms. CCSD(T) is in a triple-zeta basis, with MP2's correction to quadruple zeta. A member may never have been made. The check that follows covers only the members that are marked as within it. A check on 9 measured activation energies (of β-hydride elimination from alkyls of B, Al and Ga, and of the decay of SiH4, Si2H6 and GeH4) missed its marks, as only 5 gave a saddle in PBE0. With ωB97M-V added for such saddles, 9 of the same cases give one, and ωB97M-V is off by a mean of 10 kJ/mol (6.3%), and most on Si2H6, whose saddle lies under its products. Its changes between like molecules are 83% off, and too few are clear for a verdict. Any complex of the two reactants isn't calculated here. Where a Lewis acid meets a base such as NH3 or H2O, the barrier from their complex can be higher by 100 kJ/mol or more."], "members": [{"member": "NH3, which leaves NH2 on the centre and gives H–NMe2", "note": "The saddle lies below the separate reactants, which first bind to each other. In enthalpy the saddle lies below the separate products, so parting those takes more than this barrier.", "ωB97M-V": -20.1, "PBE0-D3(BJ)": -29.4, "r²SCAN-D4": -32.9, "ωB97M(2)": -19.1, "CCSD(T)": -19.8}, {"member": "H2O, which leaves OH on the centre and gives H–NMe2", "note": "The saddle lies below the separate reactants, which first bind to each other. In enthalpy the saddle lies below the separate products, so parting those takes more than this barrier.", "ωB97M-V": -45.4, "PBE0-D3(BJ)": -49.7, "r²SCAN-D4": -57.3, "ωB97M(2)": -44.1, "CCSD(T)": -43.2}, {"member": "H2S, which leaves SH on the centre and gives H–NMe2", "note": "PBE0-D3(BJ) gave no saddle here that could be followed down to both sides, so for this barrier the structures and vibrations of the saddle and the reactants are ωB97M-V's. The saddle lies below the separate reactants, which first bind to each other.", "ωB97M-V": -28.0, "PBE0-D3(BJ)": -42.4, "r²SCAN-D4": -47.5, "ωB97M(2)": -29.0, "CCSD(T)": -30.9}], "agreement": {"margin": 4.0, "all methods": {"on_each_member's_sign": {"agree": 3, "disagree": 0}, "on_each_pair's_order": {"agree": 3, "disagree": 0}}, "PBE0-D3(BJ) against ωB97M-V": {"on_each_member's_sign": {"agree": 3, "disagree": 0}, "on_each_pair's_order": {"agree": 3, "disagree": 0}, "mean_difference": -9.33, "mean_absolute_difference_as_percent_of_the_mean_size": 29.9, "mean_absolute_difference_in_changes_between_members_as_percent_of_their_mean_size": 39.9}, "r²SCAN-D4 against ωB97M-V": {"on_each_member's_sign": {"agree": 3, "disagree": 0}, "on_each_pair's_order": {"agree": 3, "disagree": 0}, "mean_difference": -14.7, "mean_absolute_difference_as_percent_of_the_mean_size": 47.3, "mean_absolute_difference_in_changes_between_members_as_percent_of_their_mean_size": 30.0}, "ωB97M(2) against ωB97M-V": {"on_each_member's_sign": {"agree": 3, "disagree": 0}, "on_each_pair's_order": {"agree": 3, "disagree": 0}, "mean_difference": 0.433, "mean_absolute_difference_as_percent_of_the_mean_size": 3.5, "mean_absolute_difference_in_changes_between_members_as_percent_of_their_mean_size": 9.1}, "CCSD(T) against ωB97M-V": {"on_each_member's_sign": {"agree": 3, "disagree": 0}, "on_each_pair's_order": {"agree": 3, "disagree": 0}, "mean_difference": -0.133, "mean_absolute_difference_as_percent_of_the_mean_size": 5.8, "mean_absolute_difference_in_changes_between_members_as_percent_of_their_mean_size": 20.2}}}]}